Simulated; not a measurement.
{"formula": "Ba4Pt3Ge", "space_group": "Pmm2", "property": "optical response and colour of a metal", "method": {"name": "r²SCAN", "program": "dft", "known_error": "In our tests on 21 metals, its reflectance near 633 nm missed the measured one by 4 percentage points in the median, but by 19 to 28 in copper, TiN and AuAl₂, and in an earlier test by 38 in VN."}, "notes": ["The spectrum is that of independent particles, without local fields or spin–orbit coupling. The free electrons' damping isn't calculated, but taken as 0.1 eV. The transitions between bands are smeared by 0.1 eV, and their lifetimes, which would smooth peaks and dips, are left out.", "A reflectance is a flat surface's at normal incidence, and the colour is that of its mirror reflection in daylight. They and ε are means over polarisations. The film is free-standing and has that mean ε, and the sunlight is AM1.5G. The sphere is far smaller than the wavelength, and a value for a range is a mean over photon energy. The dip is the lowest clear local minimum from 390 to 750 nm, and its place is only rough.", "The lowest plasmon is taken as the first energy at which ε₁ rises through zero with an ε₂ under 2, or under 5 if that zero is sharp. The strongest peak of energy loss can lie far higher. Over 8 eV ε₁ often grazes zero, so the plasmon can be many eV wide, and another zero could have counted. Its energy hasn't been tested against measurement."], "structure": {"cell": {"a": 4.66, "b": 4.638, "c": 11.502}, "sites": [["Ba", "1a", 0, 0, 0], ["Ba", "1b", 0, 0.5, 0.4952], ["Ba", "1c", 0.5, 0, 0.7034], ["Ba", "1d", 0.5, 0.5, 0.2216], ["Pt", "1a", 0, 0, 0.2855], ["Pt", "1b", 0, 0.5, 0.813], ["Pt", "1c", 0.5, 0, 0.4264], ["Ge", "1d", 0.5, 0.5, 0.8974]], "relaxed_in": "r²SCAN", "starting_structure": "a calculated one from the Alexandria database"}, "values": {"unscreened_plasma_energy_of_free_electrons_eV": 2.24, "least_unscreened_plasma_energy_over_polarisations_eV": 1.13, "polarisation_of_plasmon_and_onset": "along a", "lowest_plasmon_eV": 8.74, "interband_onset_eV": null, "reflectance_percent": {"450 nm": 41, "550 nm": 42, "633 nm": 40, "650 nm": 41}, "permittivity_at_633_nm": {"ε1": 5.8, "ε2": 11}, "dip_in_reflectance": {"wavelength_nm": 480, "reflectance_percent": 37}, "interband_ε2": {"0.5 eV": 15, "0.75 eV": 17, "1 eV": 15, "1.25 eV": 13, "1.5 eV": 13, "2 eV": 11, "3 eV": 12, "5 eV": 5.5}, "colour_CIELAB": {"L*": 70, "a*": 0, "b*": 2, "C*": 2}, "sunlight_absorbed_by_an_opaque_piece_percent": 57, "daylight_through_a_10_nm_film_percent": 36, "width_of_hyperbolic_range_eV": 0.0, "absorption_of_a_small_sphere_in_water_um2_per_um3": {"400 to 700 nm": 15, "700 to 1350 nm": 5.8}, "mean_interband_ε2_from_800_to_2500_nm": 15}, "ground_state": {"method": "r²SCAN", "program": "dft", "energy_above_hull_meV_per_atom": 79, "magnetic_order": "none"}, "notes_on_the_results": {"notes": ["The free electrons' plasma energy is 2.24 eV (3.2 along a, 1.9 along b and 1.1 along c). The plasmon is given for light polarised along a, where the crystal conducts best. That polarisation's ε₁ first rises through zero at 0.66 eV, but with an ε₂ of 32 that is too damped to count as a plasmon. The lowest zero that is sharp, or has little loss, is the plasmon at 8.74 eV.", "Up to 8 eV, the mean ε₂ of the transitions between bands has a local peak of 13 at 2.8 eV. For light polarised along a, the ε₂ of the transitions between bands is already over 1 at 0.3 eV, the lowest energy that is looked at, so no onset is given. A clear window, in which it stays under 1 just above the plasmon, is looked for only where the plasmon lies under 5 eV.", "At 633 nm, by axis, ε is −0.90 + 12i along a, 9.7 + 7.1i along b and 8.6 + 14i along c. Depending on the polarisation, it reflects 47% along a, 33% along b and 42% along c, a contrast of 14 points.", "The absorption of a small sphere of it in water has no strong, clear peak between 0.5 and 5 eV, but rises to 84 μm² per μm³ by 5 eV. The sphere's plasmon needs ε₁ near −3.5 and a small ε₂.", "From 2.88 eV to 4.48 eV, ε₁ is negative for one polarisation and positive for another, and that is the widest of several such stretches. But to count as hyperbolic it has to be larger in size than ε₂ in both, and no such range is 0.05 eV wide. Within that stretch it comes nearest at 3.39 eV, where ε is −3.7 + 9.8i along a, 3.5 + 9.5i along b and −0.47 + 13i along c."]}, "run_times": {"this_property": ["r²SCAN single point with independent-particle optics (8 atoms, 252 k-points, 126-point k-mesh for the optics, 157 bands, k·p interpolation between the k-points): 3.1 min on 4 vCPUs (Intel Xeon)."]}}